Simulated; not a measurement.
{"material": "amorphous W₅₀Mo₃₁Si₁₉", "nominal_atomic_percent": {"Mo": 31.0, "Si": 19.0, "W": 50.0}, "how_its_cells_were_made": "The learned potential PET-MAD-S 1.6 cooled 6 melts of about 100 atoms (starting temperature 2900 to 3300 K) at 32 to 37 K/ps, with its pressure corrected to DFT's, to 45% of their starting temperature, and then to 300 K in a few ps. VASP, in r²SCAN at one k-point, without spin, then relaxed each glass's atoms and volume at 0 K. So fast a quench leaves more disorder than a real glass has, and the composition may really crystallise or unmix.", "cell": "Number 3 of 4. One cell's values scatter about the glass's.", "atoms_in_the_cell": {"Mo": 31, "Si": 19, "W": 50}, "structure": {"method": "A learned potential's quench, relaxed in r²SCAN by VASP.", "cubic_cell_side_angstrom": 11.57, "positions_angstrom": {"Mo": [[10.08, 7.87, 1.52], [7.66, 8.81, 9.74], [3.6, 6.69, 0.01], [7.49, 0.45, 1.52], [0.77, 8.65, 2.48], [2.09, 3.37, 2.77], [0.86, 7.39, 0.12], [1.67, 4.71, 0.32], [8.47, 4.67, 6.99], [2.31, 1.84, 7.92], [7.57, 8.89, 5.04], [4.5, 1.88, 1.68], [5.27, 9.45, 6.3], [9.48, 8.0, 7.56], [11.04, 2.77, 6.86], [6.04, 6.09, 1.89], [2.64, 9.33, 11.06], [2.55, 9.07, 6.74], [10.92, 3.48, 4.04], [3.15, 9.48, 4.08], [3.38, 2.41, 10.31], [8.18, 0.55, 10.05], [10.87, 5.73, 5.58], [8.89, 9.9, 0.18], [10.77, 5.24, 8.27], [3.63, 6.87, 4.96], [5.0, 9.18, 9.21], [7.51, 9.48, 2.36], [0.53, 11.32, 7.25], [10.1, 10.74, 2.68], [9.86, 10.23, 6.04]], "Si": [[8.59, 6.65, 5.52], [1.01, 5.91, 9.72], [6.36, 10.72, 11.04], [3.33, 8.48, 1.8], [5.4, 3.76, 10.02], [2.84, 10.8, 8.64], [10.94, 1.25, 9.04], [1.43, 4.16, 7.62], [10.51, 0.9, 4.95], [8.73, 2.49, 0.3], [10.15, 7.91, 10.27], [0.11, 8.67, 6.58], [4.71, 2.46, 7.65], [6.2, 3.56, 5.86], [6.04, 1.66, 11.08], [8.07, 7.06, 3.1], [2.84, 7.6, 9.32], [11.42, 9.79, 0.04], [5.51, 10.87, 4.18]], "W": [[10.22, 8.21, 4.3], [7.48, 4.53, 11.06], [1.14, 0.08, 10.26], [6.22, 0.84, 6.22], [6.08, 6.22, 5.28], [3.33, 4.96, 9.28], [5.47, 8.2, 3.39], [10.5, 5.53, 11.24], [0.29, 1.21, 2.78], [6.76, 3.35, 1.67], [5.98, 4.94, 8.0], [3.8, 4.59, 6.48], [5.82, 6.52, 10.12], [3.97, 2.35, 5.03], [3.44, 11.49, 6.15], [2.97, 0.55, 3.42], [8.49, 6.12, 9.28], [10.04, 10.41, 9.2], [7.75, 4.5, 3.99], [1.67, 6.59, 7.29], [4.29, 4.28, 0.71], [5.47, 8.54, 0.28], [0.66, 3.2, 9.94], [8.14, 11.44, 4.5], [4.8, 10.63, 1.77], [7.21, 2.52, 8.34], [7.99, 7.16, 0.29], [2.65, 6.07, 2.54], [7.47, 10.38, 7.61], [6.95, 7.56, 7.51], [9.05, 4.95, 1.82], [0.72, 9.0, 9.08], [0.07, 5.74, 2.61], [4.73, 4.41, 3.63], [4.4, 7.04, 7.51], [3.87, 11.57, 11.03], [6.37, 1.92, 3.76], [1.84, 1.81, 0.69], [10.58, 0.74, 0.2], [9.15, 0.84, 7.36], [8.52, 2.53, 5.55], [5.31, 0.24, 8.77], [0.78, 10.47, 4.64], [1.18, 7.4, 4.7], [9.5, 3.25, 9.56], [1.67, 4.55, 4.99], [1.71, 10.84, 1.53], [11.12, 3.31, 1.15], [1.34, 1.74, 5.26], [9.11, 2.05, 2.82]]}}, "density": {"method": "The volume that VASP's r²SCAN gave after the learned potential's quench.", "known_error": "Against 31 measured amorphous metals it was 3% high on average, and its root-mean-square error in a change was 9%.", "g_per_cm3": 13.6}, "resistivity": {"method": "Calculated by the Kubo–Greenwood formula, in r²SCAN without spin, by our plane-wave PAW DFT code, at 500 eV on a shifted 3×3×3 mesh. The formula's delta function is broadened to a half-width of 0.1 eV at 1/e of its height. The conductivity is averaged over the axes. The structure is VASP's relaxed one, with no thermal motion, so the temperature enters only by the Fermi function. Spin–orbit coupling, localisation beyond the cell, and a real sample's impurities, voids and surfaces are left out.", "known_error": "It narrowly missed our bar on 93 measured amorphous metals with under 40% of Mn, Fe and Co. It was about 10% low on average, and the root-mean-square error of the logarithm was 26% (32% among films), against 53% for one constant. By a split made afterwards, the 71 that are based on transition metals give 21% against 28%, with 83% of clearly different pairs in the right order, where our bar is 85%. All ten that measure over 300 µΩ cm came out at 0.4 to 0.7 of that. Only one of the 93 held nitrogen, and none was a boride or phosphide of an early transition metal.", "cautions": ["Some of these results are doubtful; see the notes after them."], "at_300_k_microohm_cm": 161.0, "at_other_broadenings_microohm_cm": {"0.05 eV": 173.0, "0.2 eV": 149.0, "0.4 eV": 141.0}, "notes_on_the_results": {"cautions": ["In this cell, the program found no broadening at which the conductivity is level at 300 K.", "Among the checked alloys that were calculated at 100 to 200 µΩ cm, one constant did as well as this method (22%), so a small difference from another such alloy may not be real."]}}, "density_of_states": {"method": "Our sums over the same levels, in r²SCAN without spin, by our plane-wave PAW DFT code, each broadened by exp(−x²/s²) with s = 0.15 eV, and counting both spins.", "known_error": "It wasn't checked against measurements. A measured Sommerfeld coefficient is larger than the bare one, by the electrons' coupling to vibrations and spins.", "at_the_fermi_level_per_ev_and_atom": 0.6}, "run_times": ["r²SCAN ground state and Kubo–Greenwood sums in our DFT code (100 atoms): 220 s on 16 vCPUs (AMD EPYC)."]}